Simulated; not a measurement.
{"formula": "Rb3SF", "space_group": "P4/mbm", "property": "effective masses", "method": {"name": "r²SCAN+rVV10 without spin–orbit coupling or phonons, as the bare bands' conductivity masses, averaged over each edge's carriers at 300 K", "program": "The DFT code and BoltzTraP2 26.3.1", "known_error": "We have no test on bands as narrow as its holes', whose masses depend strongly on the functional, and whose real carriers often hop as small polarons, while in our tests the electrons' masses of 12 semiconductors were 8% off HSE06's."}, "notes": ["A carrier's mass is the harmonic mean over directions.", "The distance to the next band is the least at one k-point, among the states within 0.1 eV of the edge.", "Spin–orbit coupling splits a degenerate valence top, and can make the holes' density-of-states mass lighter.", "The remaining notes are on the crystal's structure and ground state.", "The gap in r²SCAN+rVV10 is typically 20 to 30% too narrow, by our tests."], "values": {"electron_mass_mₑ": 0.34, "electron_masses_by_direction_mₑ": {"in the ab plane": 0.34, "along c": 0.33}, "electron_density_of_states_mass_mₑ": 0.33, "effective_density_of_conduction_states_at_300_K_per_cm3": 4.8e+18, "conduction_bottom_at": "Γ", "distance_to_the_next_conduction_band_eV": 1.28, "hole_mass_mₑ": 3.3, "hole_masses_by_direction_mₑ": {"in the ab plane": 2.4, "along c": 13}, "hole_density_of_states_mass_mₑ": 6.2, "effective_density_of_valence_states_at_300_K_per_cm3": 3.9e+20, "valence_top_at": "Γ", "distance_to_the_next_valence_band_eV": 0.0}, "structure": {"cell": {"a": 7.392, "c": 5.342}, "sites": [["Rb", "2a", 0, 0, 0], ["Rb", "4h", 0.1926, 0.6926, 0.5], ["S", "2d", 0, 0.5, 0], ["F", "2b", 0, 0, 0.5]], "relaxed_in": "r²SCAN+rVV10", "starting_structure": "a calculated one from the Alexandria database"}, "ground_state": {"method": "r²SCAN+rVV10", "program": "dft", "energy_above_hull_meV_per_atom": 18, "magnetic_order": "none"}, "notes_on_the_results": {"notes": ["Two bands meet at the valence top, to within 5 meV."]}, "run_times": {"this_property": ["r²SCAN+rVV10 single point with band energies, 2 runs (10 atoms, 45 k-points): 13 s (bands at 30 k-points) and 18 s (bands at 39 k-points) on 4 vCPUs (Intel Xeon).", "r²SCAN+rVV10 single point with band energies, 4 runs (10 atoms, 45 k-points): from 7 s (bands at 172 k-points) to 19 s (bands at 320 k-points) on 16 vCPUs, summing to 46 s.", "BoltzTraP2, band interpolation and Boltzmann transport (10 atoms, 7 bands, 336 irreducible k-points): 9 s on 4 vCPUs (Intel Xeon).", "Together these used 15 vCPU-minutes."]}}